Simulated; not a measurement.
{"formula": "ZrSi", "space_group": "Pnma", "property": "Seebeck coefficient against doping and temperature", "of": {"carriers": "holes"}, "method": {"name": "Boltzmann equation at a constant relaxation time, on HSE06's bands with spin–orbit coupling, as our own script fitted them to its levels and r²SCAN's", "program": "The DFT code and BoltzTraP2 26.3.1", "known_error": "In our tests on five undoped semimetals at 300 K, it had the wrong sign in two, and missed the measured coefficients by 8 to 79 μV/K, while it gave another, Fe₂VAl, a false gap of about 1 eV. In later tests with the DFT code on ScAs and WSi₂, whose bands overlap by over 1 eV, it had the right signs, and missed their small coefficients by up to 7 μV/K. Our only test on a doped crystal whose bands overlap by over 0.1 eV in r²SCAN was Cu₃SbSe₄, which is really a semiconductor, and there it missed measured coefficients by up to 370 μV/K."}, "notes": ["BoltzTraP2 interpolated the bands from 831 k-points that symmetry leaves distinct, and misses further points near the edges by about 12 meV.", "Each mass is that of one parabolic band with as many holes and the same conductivity or Seebeck coefficient. Those are of the holes alone, and count the undoped crystal's own among them.", "The values without an axis are for grains of all orientations side by side.", "While one sign of carrier conducts, the coefficient depends on how the relaxation time changes with energy, and not on its length. The second set of values has scattering in proportion to the density of states, which in doped crystals missed measurements by more, nearly always falling short, and sometimes had the wrong sign. Among undoped semimetals it had the measured sign in CoSi, NbP, NbAs, TaAs and ScAs, but on r²SCAN's bands not in Fe₂VAl.", "Doping only moves the Fermi level in the static crystal's bands, which is crude at 10²¹ per cm³. Phonon drag and polarons are left out, and whether the crystal can be so doped or so heated isn't calculated."], "caution": "Some of these results are doubtful; see the notes after them.", "structure": {"cell": {"a": 7.006, "b": 3.794, "c": 5.317}, "sites": [["Zr", "4c", 0.1755, 0.25, 0.125], ["Si", "4c", 0.0428, 0.25, 0.637]], "relaxed_in": "r²SCAN", "starting_structure": "a calculated one from the Materials Project"}, "values": {"seebeck_coefficient_microvolt_per_K": null}, "ground_state": {"method": "r²SCAN", "program": "dft", "energy_above_hull_meV_per_atom": 0, "magnetic_order": "none"}, "notes_on_the_results": {"notes": ["The interpolation misses further points near the edges by about 12 meV, which is more than our check allows. So the figures are only a guide, and aren't counted as this crystal's values.", "The bands are r²SCAN's, corrected by a fit to HSE06's own levels at 68 k-points. Near the edges the fit misses a point that is left out of it by about 10 meV, on average.", "The bands have an overlap of 0.70 eV, against an overlap of 0.63 eV in r²SCAN with spin–orbit coupling. A narrow gap or an overlap can change much with the method, and these results with it.", "Within 0.3 eV of their top, the valence bands have maxima at a point near k = (0, 0.15, 0.5) (2 valleys) and at a point near k = (0, 0.15, 0.5) (2 valleys, 0.07 eV lower). Here k is in the reciprocal axes of the conventional cell. Valleys with a barrier of under 15 meV between them count as one.", "If the real crystal has a gap, even HSE06 may leave it too narrow or closed, since the structure was relaxed without one, which can move the bonds that set it.", "The undoped crystal's own electrons and holes change the coefficient by 10 μV/K or more up to 10²¹ per cm³ at 300 K, up to 10²¹ at 600 K and up to 10²¹ at 900 K, and the second set's often at heavier doping and lower temperature too. Those values, of which some even have their sign reversed, hang on the overlap, and on giving electrons and holes the same relaxation time.", "The undoped values hang on the overlap, and the coefficient above all on the assumption that electrons and holes have the same relaxation time.", "No doping that was calculated gives the coefficient the carriers' own sign, so they have no power factor."]}, "run_times": {"this_property": ["r²SCAN+SOC single point with band energies, 11 runs (8 atoms, 360 k-points): from 13 s (bands at 40 k-points) to 36 s (bands at 133 k-points) on 16 vCPUs (AMD EPYC), summing to 4.1 min.", "Gaussian-process model of a hybrid's correction to the bands, 4 runs: 2 to 3 s each on 4 vCPUs (AMD EPYC), summing to 9 s.", "HSE06+SOC single point with band energies, 3 runs (8 atoms, 54 k-points, light settings): from 6.4 min to 10 min (both of those: bands at 16 k-points) on 16 vCPUs (AMD EPYC), summing to 24 min.", "BoltzTraP2, band interpolation and Boltzmann transport (8 atoms, 11 bands, 831 irreducible k-points): 48 s on 4 vCPUs (AMD EPYC).", "BoltzTraP2, band interpolation and search for valleys (8 atoms, 11 bands, 831 irreducible k-points): 31 s on 4 vCPUs (AMD EPYC).", "Together these used 7.6 vCPU-hours."]}}